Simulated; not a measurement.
{"formula": "LiTl2PS4", "space_group": "Fddd", "property": "effective masses", "method": {"name": "r²SCAN+rVV10 without spin–orbit coupling or phonons, as the bare bands' conductivity masses, averaged over each edge's carriers at 300 K", "program": "The DFT code and BoltzTraP2 26.3.1", "known_error": "In our tests against HSE06 with spin–orbit coupling, r²SCAN's mean masses were 8% off for the electrons of 12 semiconductors and 13% off for the holes of nine, which were mostly too light."}, "notes": ["The layers lie in the ab plane.", "A carrier's mass is the harmonic mean over directions.", "The distance to the next band is the least at one k-point, among the states within 0.1 eV of the edge.", "Spin–orbit coupling on its heavy atoms can change the masses markedly.", "Coordinates of k are in the reciprocal axes of the conventional cell.", "The remaining notes are on the crystal's structure and ground state.", "The gap in r²SCAN+rVV10 is typically 20 to 30% too narrow, by our tests.", "With spin–orbit coupling a gap in r²SCAN+rVV10 is usually too narrow, so it needn't be nearer the real one than the gap without."], "caution": "Some of these results are doubtful; see the notes after them.", "structure": {"origin_choice": 2, "cell": {"a": 5.787, "b": 12.035, "c": 22.914}, "sites": [["Li", "8a", 0.125, 0.125, 0.125], ["Tl", "16g", 0.125, 0.125, 0.3098], ["P", "8b", 0.125, 0.125, 0.625], ["S", "32h", 0.0815, 0.2756, 0.8245]], "relaxed_in": "r²SCAN+rVV10", "starting_structure": "a calculated one from the Alexandria database"}, "values": {"electron_mass_mₑ": 0.83, "electron_masses_by_direction_mₑ": {"along a": 0.58, "along b": 0.65, "along c": 2.7}, "electron_mass_within_layers_mₑ": 0.62, "electron_density_of_states_mass_mₑ": 3.2, "effective_density_of_conduction_states_at_300_K_per_cm3": 1.4e+20, "conduction_bottom_at": "near k = (0.27, 0, 0.33)", "distance_to_the_next_conduction_band_eV": 0.05, "hole_mass_mₑ": 1.5, "hole_masses_by_direction_mₑ": {"along b": 0.94, "along a": 1.5, "along c": 5.0}, "hole_mass_within_layers_mₑ": 1.1, "hole_density_of_states_mass_mₑ": 2.5, "effective_density_of_valence_states_at_300_K_per_cm3": 9.9e+19, "valence_top_at": "Γ", "distance_to_the_next_valence_band_eV": 0.0}, "ground_state": {"method": "r²SCAN+rVV10", "program": "dft", "energy_above_hull_meV_per_atom": 57, "magnetic_order": "none"}, "notes_on_the_results": {"notes": ["HSE06 puts the conduction bottom near k = (0, 0.5, 0), so the electrons' masses may differ from these.", "With spin–orbit coupling the valence top is at a point near k = (0, 0, 0.33), so the holes' masses may differ from these."]}, "run_times": {"this_property": ["r²SCAN+rVV10 single point with band energies, 6 runs (16 atoms, 20 k-points): from 8 s (bands at 42 k-points) to 26 s (bands at 320 k-points) on 16 vCPUs (Intel Xeon), summing to 1.8 min.", "r²SCAN+rVV10 single point with band energies (16 atoms, 20 k-points, bands at 2 k-points): 7 s on 4 vCPUs (Intel Xeon).", "BoltzTraP2, band interpolation and Boltzmann transport (16 atoms, 7 bands, 764 irreducible k-points): 21 s on 4 vCPUs (AMD EPYC).", "Together these used 31 vCPU-minutes."]}}